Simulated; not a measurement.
{"formula": "Sc2VCo3", "space_group": "R-3m", "property": "Bader charges", "method": {"name": "r²SCAN, with Bader's analysis of the density", "program": "our DFT code", "known_error": "In our tests on over 100 crystals, our DFT code's and VASP's mean charges of an element differed by 0.01 e in the median, and by about 0.3 e at most, in perchlorates, where our DFT code's match a calculation with all the electrons."}, "notes": ["A Bader charge is not an oxidation state: in a salt it's usually smaller, and in an alloy it also counts how the atoms share the space.", "Our own script averages the atoms' charges, and gives any maximum of the density on a bond between two like atoms of a non-metal or metalloid to those atoms.", "Electrons between the atoms, as in an electride, count as an atom's unless the density has a maximum there.", "The remaining notes are on the crystal's structure and ground state.", "r²SCAN puts the magnetic metals Cr, Fe and Co too low in energy beside many of their compounds, so one that has been made can seem unstable, most of all where that element is among its competing phases."], "values": {"mean_charges_e": {"Sc": 1.47, "V": 0.44, "Co": -1.13}, "mean_basin_volumes_Å3": {"Sc": 10.6, "V": 12.3, "Co": 16.4}}, "structure": {"cell": {"a": 5.08, "c": 11.064}, "sites": [["Sc", "6c", 0, 0, 0.3719], ["V", "3a", 0, 0, 0], ["Co", "9d", 0.5, 0, 0.5]], "relaxed_in": "r²SCAN", "starting_structure": "a calculated one, made by putting other elements into a structure from the Materials Project or the Crystallography Open Database and relaxing it with the learned potential PET-OMat"}, "ground_state": {"method": "r²SCAN", "program": "our DFT code", "energy_above_hull_meV_per_atom": 43, "magnetic_order": "none"}, "run_times": {"this_property": ["Our DFT code, r²SCAN single point with Bader charges (6 atoms, 11×11×11 k-mesh): 22 s on 4 vCPUs (AMD EPYC)."]}}